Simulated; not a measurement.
{"fragment": "SiI3N(C(CH3)(NCH3))(CH3)", "formula": "SiC4H9N2I3", "face": "δ-Ni₂Si(100)", "about": "Part of a network of reactions for the thermal atomic layer deposition of Ni2Si on itself. The slab was cut from the crystal at rev-vdW-DF2's lattice (a = 5.016, b = 3.715, c = 7.040 Å), and is 6.9 Å thick, with its lowest 44% of atoms held and Ni outermost. In rev-vdW-DF2 it had the lowest surface energy, by only 1 to 3%, of 57 endings of 9 low-index faces that aren't polar, each in its smallest cell, at chemical potentials midway between those of the film's equilibria with its two neighbouring solids. In rev-vdW-DF2's tests of this slab with Cl, CO and an adatom, a finer k-mesh than the energies' moved an energy of adsorption by up to 0.007 eV (0.5%), a wider cell (where the site was the same) by 0.009 eV (0.7%), and more held layers by 0.07 eV (5.0%), where the percentages are of those energies' mean size. The film is taken to be this form of the crystal, though it may grow in another, or be amorphous.", "method": "Plane-wave PAW DFT. rev-vdW-DF2 made the structures and vibrations, from starts that learned potentials proposed, and r²SCAN+rVV10, optB88-vdW and RPBE are single points on those structures. optB88-vdW is close kin to rev-vdW-DF2, so their agreement shows little, and RPBE has no dispersion, so it binds large fragments too weakly. A star marks what is adsorbed. Each fragment is alone in its cell on a clean face, where a film that grows is crowded and rough. Energies are electronic, with no zero-point energy unless they say so. The slab is Ni72Si36, with its lowest 48 atoms held, in a cell of 1.57 nm² by 25 Å, with a dipole correction. Its k-mesh is 2×2 shifted for structures and 2×2 shifted for energies, which are extrapolated from a Gaussian smearing of 0.2 eV. Each energy had a search for lower electronic states. rev-vdW-DF2's also tested for a magnet, and the other methods have spin only where it found one. Free molecules and solids were relaxed in rev-vdW-DF2 too, in cells and meshes of their own, and each method has one cutoff for them and the slab. Atoms count as bonded within 1.22 times the sum of their covalent radii plus 0.1 Å, and hollows of different stacking aren't told apart. Wavenumbers are with the slab held still, so by the reduced mass the stretch of a bond to one of its atoms is too low, by up to about half where that atom is much the lighter.", "search": "The learned potential PET-MAD relaxed 112 starts, which were made by bringing the free molecule down onto the face, so a form that lies behind a barrier isn't among them. It then tried 96 changes to the lowest. Another learned potential relaxed 144 more starts. DFT relaxed 4 of the proposed structures.", "known_errors": ["Against 9 binding energies of H, O and small molecules on Ru, Rh and Ir, derived from measurements, the mean absolute error was 0.33 eV (29% of the mean size) in rev-vdW-DF2, 0.49 (43%) in r²SCAN+rVV10, 0.33 (29%) in optB88-vdW and 0.29 (25%) in RPBE. In rev-vdW-DF2, all of them were too strong. RPBE's error is mostly that of NH₃ and two alkanes, which it binds too weakly or not at all. In rev-vdW-DF2, 7 differences between them of over 0.2 eV (0.61 on average) were 25% off, and 100% had the right sign. So rev-vdW-DF2 missed our pass mark (0.2 eV and 25%, with differences under 50% off and 85% right in sign). Trends between faces are barely tested. No measured case had a halogen, a precursor or a large ligand, or was on Mo or a compound.", "A random 75 early fragments were searched again, about three times as hard and from another seed. In rev-vdW-DF2 that found a state over 0.1 eV lower (3% of a mean formation energy) in 6 of them, by at most 0.8 eV. The larger ones among them had had about 50 to 65 starts on PET-MAD, where later ones have 112."], "first_starts_that_became_something_else_on_PET-MAD": {"SiI2N(C(CH3)(NCH3))(CH3)* + I*": 2, "SiN(C(CH3)(NCH3))(CH3)* + 3 I*": 1}, "adsorption_energy_eV": {"reaction": "SiI3N(C(CH3)(NCH3))(CH3)(g) → SiI3N(C(CH3)(NCH3))(CH3)*", "rev-vdW-DF2": -2.0, "r²SCAN+rVV10": -2.22, "optB88-vdW": -2.13, "RPBE": -0.16, "range": "2.06 eV, 127% of their mean size (0.22 eV without RPBE)", "signs": "agree"}, "formation_energy_eV": {"reaction": "4 CH4(g) + 2 NH3(g) + SiH4(g) + 3 HI(g) → SiI3N(C(CH3)(NCH3))(CH3)* + 10 H2(g)", "rev-vdW-DF2": -0.17, "r²SCAN+rVV10": 0.12, "optB88-vdW": -0.43, "RPBE": 3.14, "range": "3.57 eV, 370% of their mean size (0.55 eV without RPBE)", "signs": "differ"}, "desorption": {"about": "Whole, by detailed balance with an ideal gas, assuming that every collision sticks with no barrier, on 15 sites a nm². It may react sooner. The adsorbate's atoms vibrate harmonically on a rigid slab, with imaginary modes and those under 50 cm⁻¹ raised to that, which understates the entropy of what is loosely bound.", "°C": [200, 300, 400], "rev-vdW-DF2_zero_point_change_on_adsorbing_eV": 0.02, "free_energy_of_adsorption_at_10_Pa_eV": {"rev-vdW-DF2": [-0.36, -0.03, 0.3], "r²SCAN+rVV10": [-0.58, -0.24, 0.09], "optB88-vdW": [-0.49, -0.15, 0.18]}, "log10_rate_constant_per_s": {"rev-vdW-DF2": [-0.3, 3.3, 5.8], "r²SCAN+rVV10": [-2.6, 1.4, 4.1], "optB88-vdW": [-1.6, 2.2, 4.8], "range": [2.3, 1.9, 1.7]}, "unbound_at_this_structure_or_too_weakly_bound_for_a_rate_in": ["RPBE"]}, "in_rev-vdW-DF2": {"bonded": "N to 1 Ni; I to 1 Ni (×2)", "bonds_to_the_slab_Å": {"N5–Ni(s)": [1.98], "I17–Ni(s)": [2.61], "I18–Ni(s)": [2.52]}, "own_bonds_Å": {"C1–N5": 1.47, "N5–C6": 1.3, "C6–C7": 1.5, "C6–N11": 1.4, "N11–C12": 1.48, "N11–Si16": 1.75, "Si16–I17": 2.52, "Si16–I18": 2.52, "Si16–I19": 2.49}, "bader_charge_e": 0.07, "bader_charges_e": {"C1": 0.3, "N5": -1.11, "C6": 1.0, "C7": 0.01, "N11": -1.47, "C12": 0.3, "Si16": 1.76, "I17": -0.25, "I18": -0.28, "I19": -0.43}, "work_function_eV": {"clean": 4.96, "with_it": 3.97}, "d_band_centre_of_the_bonded_atoms_when_clean_eV": -1.44, "largest_move_of_a_slab_atom_Å": 0.39, "wavenumbers_cm-1": "20 25 30 36 52 66 80 88 92 98 104 130 152 165 174 195 201 214 242 263 349 376 379 394 462 486 580 692 851 958 996 1040 1049 1073 1083 1119 1163 1273 1353 1380 1395 1404 1409 1420 1426 1433 1450 1550 2835 2906 2932 2971 2976 3005 3010 3029 3047", "poses_and_their_eV_above_it_on_the_structures_mesh": [["N to 1 Ni; I to 1 Ni (×2)", 0.0], ["N to 1 Ni; I to 1 Ni (×2)", 0.02], ["N to 1 Ni and 1 Si; C to 1 Ni; I to 1 Ni (×2)", 0.28]], "structure_Å": "C1 0.00 0.00 2.35; H2 -0.96 -0.51 2.17; H3 0.32 -0.20 3.39; H4 0.74 -0.43 1.67; N5 -0.10 1.44 2.08; C6 -0.59 2.17 3.04; C7 -1.28 1.58 4.24; H8 -1.96 0.76 3.96; H9 -0.52 1.16 4.93; H10 -1.83 2.33 4.81; N11 -0.40 3.56 3.05; C12 0.92 4.08 2.65; H13 1.67 3.29 2.79; H14 1.18 4.94 3.29; H15 0.96 4.40 1.59; Si16 -1.68 4.68 3.44; I17 -1.30 6.80 2.14; I18 -3.80 3.67 2.54; I19 -1.76 5.24 5.86; Ni(s) -0.01 1.89 0.16; Ni(s) -1.75 6.04 -0.31; Ni(s) -3.19 3.84 0.09"}, "doubts": ["Some of these results are doubtful; see the notes after them."], "notes_on_the_results": {"doubts": ["In DFT 1 of its 4 starts didn't stay whole, and the lowest of those became SiIN(C(CH3)(NCH3))(CH3)* + 2 I*, so this minimum may be a high and short-lived one, whose energy is no guide to how strongly the face binds it."]}, "run_times": ["a search for a fragment's poses with the learned potential PET-MAD (127 atoms): 2,320 s on 16 vCPUs (Intel Xeon).", "relaxations with a learned potential, and not DFT (127 atoms): 41 s on one shared H100.", "rev-vdW-DF2 relaxation of a slab, 5 runs (108 to 127 atoms): 70 to 850 s each on 16 vCPUs (AMD EPYC, Intel Xeon).", "rev-vdW-DF2 single point on a slab, with a search for lower electronic states, 3 runs (108 to 127 atoms): 65 to 739 s each on 16 vCPUs (AMD EPYC).", "r²SCAN+rVV10 single point on a slab, with a search for lower electronic states, 2 runs (108 to 127 atoms): 272 to 597 s each on 16 vCPUs (AMD EPYC, Intel Xeon).", "optB88-vdW single point on a slab, with a search for lower electronic states, 2 runs (108 to 127 atoms): 66 to 76 s each on 16 vCPUs (AMD EPYC).", "RPBE single point on a slab, with a search for lower electronic states, 2 runs (108 to 127 atoms): 69 to 70 s each on 16 vCPUs (AMD EPYC, Intel Xeon).", "rev-vdW-DF2 force constants of an adsorbate by finite differences in the DFT code, 4 runs (127 atoms): 656 to 2,799 s each on 16 vCPUs (AMD EPYC, Intel Xeon)."]}